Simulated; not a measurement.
{"formula": "CaClF", "space_group": "P4/nmm", "property": "spin–orbit splittings at the band edges", "method": {"name": "r²SCAN with spin–orbit coupling", "program": "dft", "known_error": "In our tests on 11 semiconductors with no atom heavier than tellurium, r²SCAN's split-off energies were typically 5% under the measured ones (in Carrier and Wei, arXiv:cond-mat/0403409), while its gaps are usually too narrow, and its spin splittings have had only one test against measurement (Sakano et al., arXiv:1205.3005)."}, "notes": ["The bands, and so the gap, were made self-consistent with spin–orbit coupling, with no atom moved.", "The crystal has an inversion, which with time reversal keeps every level twofold, so no band's spins are split.", "The remaining notes are on the crystal's structure and ground state.", "The gap of a halide in r²SCAN is typically 25 to 35% too narrow, by our tests."], "structure": {"origin_choice": 2, "cell": {"a": 3.867, "c": 6.871}, "sites": [["Ca", "2c", 0.25, 0.25, 0.1932], ["Cl", "2c", 0.25, 0.25, 0.6465], ["F", "2a", 0.75, 0.25, 0]], "relaxed_in": "r²SCAN", "starting_structure": "a measured one from the Crystallography Open Database"}, "values": {"r²SCAN_gap_without_the_coupling_eV": 6.28, "r²SCAN_gap_with_the_coupling_eV": 6.26, "valence_top_at": "Γ", "conduction_bottom_at": "Γ", "valence_spin_splitting_meV": 0, "valence_spin_splitting_coefficient_α_eV_Å": 0, "conduction_spin_splitting_meV": 0, "conduction_spin_splitting_coefficient_α_eV_Å": 0}, "ground_state": {"method": "r²SCAN", "program": "dft", "energy_above_hull_meV_per_atom": 0, "magnetic_order": "none"}, "notes_on_the_results": {"notes": ["Without the coupling, neither edge is a threefold level that lies clear of the other bands, so no split-off energy is given."]}, "run_times": {"this_property": ["r²SCAN+SOC single point with band energies (6 atoms, 100 k-points, with a search for the band edges over many further k-points): 5 s on 16 vCPUs (AMD EPYC)."]}}